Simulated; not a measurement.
{"formula": "Nd2MgIrO6", "space_group": "P2_1/c", "property": "lattice thermal conductivity", "of": {"temperature_K": 600}, "method": {"name": "the phonons' Boltzmann equation with three-phonon, four-phonon and isotope scattering but none by spins, and wave-like tunnelling between branches, on forces from r²SCAN", "program": "Our DFT code, phono3py 4.13 and FourPhonon 1.3, with our own scripts for the force constants", "known_error": "Our test against measurement left out runs that failed such a check."}, "notes": ["The crystal is taken as perfectly ordered, and any mixing of its elements on one kind of site, as in a solid solution, would usually lower the conductivity, and greatly if their masses differ widely.", "The forces are those of the antiferromagnetic state that was calculated, at 0 K. Heat that the spins carry is left out, and so is their scattering of phonons. That scattering would lower the lattice's part, above all where the spins are disordered. In our test at 300 K, MnF₂, MnO and MnTe, and NiO and Fe₂O₃ with a U, came out at 0.7 to 1.4 times their measured conductivities, but Cr₂O₃ at 3.4 times.", "Wavevectors q are in the reciprocal axes of the conventional cell.", "Our tests of these vibrations against measurement had no crystal with a partly filled 4f shell in the core.", "The values leave out spin–orbit coupling.", "The remaining notes are on the crystal's structure and ground state.", "Nd is calculated as trivalent, with its 4f electrons held in the core, so their moment and levels are left out. Its PAW file is pslibrary's, regenerated with an added f projector that was set by agreement with VASP.", "The ground state's values with spin–orbit coupling are our DFT code's without it, plus the changes that VASP finds in r²SCAN, since our DFT code can't add it with our PAW files that hold 4f electrons in the core.", "The magnetic orders were compared without spin–orbit coupling, which is strong on Ir, and can change which is lowest.", "r²SCAN can choose the wrong magnetic order, or give one to a crystal that really has none."], "caution": "Some of these results are doubtful; see the notes after them.", "values": {"conductivity_W_per_m_K": null}, "structure": {"cell": {"a": 5.465, "b": 5.721, "c": 9.516, "beta": 125.29}, "sites": [["Nd", "4e", 0.2665, 0.0611, 0.7483], ["Mg", "2a", 0, 0, 0], ["Ir", "2d", 0.5, 0, 0.5], ["O", "4e", 0.1592, 0.0251, 0.2527], ["O", "4e", 0.2504, 0.7052, 0.0511], ["O", "4e", 0.3548, 0.2088, 0.0485]], "relaxed_in": "r²SCAN", "starting_structure": "a calculated one from the Materials Project"}, "ground_state": {"method": "r²SCAN", "program": "our DFT code", "energy_above_hull_meV_per_atom": 0, "magnetic_order_without_4f_moments": "antiferromagnetic", "kind_of_order_is_decided_in_this_method": false}, "notes_on_the_results": {"notes": ["The conductivity isn't settled, since the fitted force constants miss the cubic forces by 35.2%, where the limit is 25%. That is a failure of the fit, which in a magnet or a metal can come of the electrons changing their state as the atoms move.", "The solution itself came to 2.64 W/(m K), as a mean over directions. That and the figures below may be far off, and count as no values. The force constants were fitted to the forces in 34 randomly displaced supercells, with Born charges found by perturbation theory in our DFT code with PBEsol+U, on the crystal as relaxed in that, with a U of 2.5 eV on Ir.", "By direction, the solution came to 2.75 W/(m K) along a, 2.27 along b and 2.93 along c.", "The heat capacity is 3.20 MJ/(m³ K). In displacements as large as classical thermal motion's, the cubic forces are 24% of the harmonic ones. The strongest bonds set that figure, which says little of a loosely held atom. Over all the modes, most of which carry little heat, the phonons' widths are on average 4.5% of their frequencies. Four-phonon collisions make 10% of the scattering of those that carry the heat.", "Half of the heat is carried by phonons below 52 cm⁻¹, and nine tenths below 134, in a spectrum that reaches 684. Half is carried by free paths of over 23 nm, in modes that hold 0.44% of the heat capacity. Half is carried by phonons that are faster than 2.8 km/s, and half by those that live longer than 7.2 ps. These medians follow whichever modes still carry the heat, so more scattering can raise them.", "By frequency, in steps of 50 cm⁻¹ from zero, the shares of the heat are 47, 38, 7, 2, 1 and 1%, with 5% above 300. By branch, counted from the lowest at each wavevector, the first 6 carry 23, 24, 29, 5, 4 and 2%, and the other 54 together 14%.", "These are the 8 modes with the largest shares of the heat on this mesh of 315 wavevectors, each with its number of equivalent wavevectors, its frequency, speed and lifetime, and their joint share: branch 3 at q = (1/9, 0, −2/9), ×2, 45 cm⁻¹, 5.3 km/s, 21 ps, 5.1%; branch 3 at q = (1/9, 0, −1/45), ×2, 41 cm⁻¹, 5.2 km/s, 21 ps, 4.8%; branch 3 at q = (0, 1/7, 1/5), ×4, 66 cm⁻¹, 5.0 km/s, 8.0 ps, 3.2%; branch 3 at q = (0, 0, 1/5), ×2, 50 cm⁻¹, 5.5 km/s, 11 ps, 3.0%; branch 3 at q = (0, 1/7, 0), ×2, 42 cm⁻¹, 4.7 km/s, 13 ps, 2.8%; branch 3 at q = (1/9, 1/7, −1/45), ×4, 61 cm⁻¹, 4.8 km/s, 7.2 ps, 2.7%; branch 3 at q = (1/9, 1/7, −2/9), ×4, 65 cm⁻¹, 5.0 km/s, 6.6 ps, 2.6%; branch 1 at q = (1/9, 0, −2/9), ×2, 22 cm⁻¹, 3.2 km/s, 24 ps, 2.2%. The modes nearest Γ also stand for the longer waves that the mesh misses, so their shares, and those of the lowest frequencies, depend on the mesh.", "It would be 9% higher without four-phonon scattering, the same with one isotope of each element, and the same by relaxation times, which treat every collision as resisting the flow. Tunnelling between modes gives 18% of it, or 0.48 W/(m K), which is left out of the shares of the heat above. Our own correction for the longest sound waves, which phono3py's mesh samples poorly, gives 15% of the conductivity. In grains of 100 nm, whose walls scatter every phonon, it is 2.10 W/(m K), or 80% as much. That includes 0.48 W/(m K) of tunnelling, which was calculated again with the walls' scattering added to the modes' widths. Of the heat in those grains, tunnelling aside, half is carried below 61 cm⁻¹ and nine tenths below 158, and the lowest three branches carry 69%. With tunnelling, the conductivity within such a grain is 2.14 W/(m K) along a, 1.90 along b and 2.28 along c. Tunnelling isn't calculated again for the mean values without four-phonon scattering and with one isotope of each element, but is held at 0.48 W/(m K).", "By the fitted force constants, the lowest optical mode at Γ is 80 cm⁻¹, with 70% of its kinetic energy on Nd and 20% on Ir; and the lowest mode of the waves that double the cell, at q = (0, 0, 1/2), is 56 cm⁻¹, moving the atoms mostly along a, with 53% of its kinetic energy on Nd, 29% on Ir and 15% on O. A mode can be low because its atoms are heavy, so these shares needn't show which atom is held most loosely.", "At 600 K its phonons are strongly damped. Heat then also shifts their frequencies, which is left out, and can change the value by a third or more. The 4f levels of Nd, which scatter phonons and hold heat in a real crystal, are left out.", "A separate calculation of its harmonic spectrum, by frozen waves, found no imaginary mode at its own wavevectors.", "The remaining notes are on the crystal's structure and ground state.", "The magnetic order is undecided, since the lowest states are too close to rank with confidence.", "The gap depends on the order: in r²SCAN and on the same k-points, another state, with a net moment of 1.0 μB per formula unit, has a gap that is 0.16 eV narrower.", "The ground state's band edges weren't searched for again with spin–orbit coupling, so its gap with that may be too wide.", "Without a U, the gap in r²SCAN of a compound with moments on an open d shell can be several times too narrow.", "Spin–orbit coupling takes the ground state's largest spin moment from 0.45 to 0.27 μB, as VASP has it in r²SCAN."]}, "run_times": {"this_property": ["Drawing of randomly displaced supercells: 2 s on 4 vCPUs (AMD EPYC).", "Our DFT code, r²SCAN single point, 40 runs (spin-polarised): from 3.3 min (120 atoms, 18 k-points) to 24 min (200 atoms, 24 k-points) on 16 vCPUs (AMD EPYC), summing to 7.2 h.", "Our DFT code, PBEsol+U single point, 4 runs (40 atoms, spin-polarised): from 19 s (24 k-points) to 47 s (96 k-points) on 16 vCPUs (AMD EPYC), summing to 2.2 min.", "Our DFT code, PBEsol+U search for the lowest filling of the orbitals (40 atoms, 9 k-points, spin-polarised, light settings): 3.5 min on 4 vCPUs (AMD EPYC).", "Our DFT code, PBEsol+U relaxation (40 atoms, 45 k-points, spin-polarised, 7 steps): 2.0 min on 16 vCPUs (AMD EPYC).", "Our DFT code, PBEsol+U single point with band energies, 3 runs (40 atoms, 96 k-points, spin-polarised): from 46 s (bands at 8 k-points) to 2.1 min (bands at 115 k-points) on 16 vCPUs (AMD EPYC), summing to 3.6 min.", "Our DFT code, PBEsol+U DFPT permittivity and Born charges with their ground state (40 atoms, 96 k-points, 384-point k-mesh for the field's response in a reduced basis, spin-polarised): 19 min on 32 vCPUs (Intel Xeon).", "phono3py and FourPhonon, phonon Boltzmann transport with three-phonon scattering and randomly sampled four-phonon processes, after a fit of force constants to given forces (20 atoms, 315 three-phonon q-points): 7.7 min on 16 vCPUs (AMD EPYC).", "Together these used 131 vCPU-hours."]}}